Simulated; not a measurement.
{"formula": "Pr2Co2Al", "space_group": "Immm", "property": "optical response and colour of a metal", "method": {"name": "r²SCAN", "program": "our DFT code", "known_error": "In our tests on 21 metals, its reflectance near 633 nm missed the measured one by 4 percentage points in the median, but by 19 to 28 in copper, TiN and AuAl₂, and in an earlier test by 38 in VN."}, "notes": ["The spectrum is that of independent particles, without local fields or spin–orbit coupling. The free electrons' damping isn't calculated, but taken as 0.1 eV. The transitions between bands are smeared by 0.1 eV, and their lifetimes, which would smooth peaks and dips, are left out.", "A reflectance is a flat surface's at normal incidence, and the colour is that of its mirror reflection in daylight. They and ε are means over polarisations. The film is free-standing and has that mean ε, and the sunlight is AM1.5G. The sphere is far smaller than the wavelength, and a value for a range is a mean over photon energy.", "These are the figures of the magnetic order that is given, and can change much with that order. The plasma energy and colour can be far off if the moments are false. The 4f electrons of Pr are held in the core, so every transition from or to them is missing.", "The lowest plasmon is taken as the first energy at which ε₁ rises through zero with an ε₂ under 2, or under 5 if that zero is sharp. The strongest peak of energy loss can lie far higher. Over 8 eV ε₁ often grazes zero, so the plasmon can be many eV wide, and another zero could have counted. Its energy hasn't been tested against measurement.", "The remaining notes are on the crystal's structure and ground state.", "Pr is calculated as trivalent, with its 4f electrons held in the core, so their moment and levels are left out. Its PAW file is pslibrary's, regenerated with an added f projector that was set by agreement with VASP.", "r²SCAN puts the magnetic metals Cr, Fe and Co too low in energy beside many of their compounds, so one that has been made can seem unstable, most of all where that element is among its competing phases.", "r²SCAN can give a metal moments that are too large, or that the real one lacks, and can choose the wrong order."], "caution": "The crystal's structure or ground state is in some doubt; see the notes after the results.", "structure": {"cell": {"a": 4.304, "b": 5.159, "c": 9.452}, "sites": [["Pr", "4i", 0, 0, 0.3082], ["Co", "4g", 0, 0.2659, 0], ["Al", "2b", 0, 0.5, 0.5]], "relaxed_in": "r²SCAN", "starting_structure": "a measured one from the Crystallography Open Database"}, "values": {"unscreened_plasma_energy_of_free_electrons_eV": 3.35, "least_unscreened_plasma_energy_over_polarisations_eV": 2.66, "polarisation_of_plasmon_and_onset": "along a", "lowest_plasmon_eV": 13.04, "interband_onset_eV": null, "reflectance_percent": {"450 nm": 54, "550 nm": 56, "633 nm": 58, "650 nm": 59}, "permittivity_at_633_nm": {"ε1": -3.6, "ε2": 20}, "interband_ε2": {"0.5 eV": 47, "0.75 eV": 40, "1 eV": 40, "1.25 eV": 36, "1.5 eV": 29, "2 eV": 19, "3 eV": 13, "5 eV": 6.7}, "plasmonic_quality_−ε1/ε2_at_633_nm": 0.18, "colour_CIELAB": {"L*": 80, "a*": 0, "b*": 1, "C*": 1}, "sunlight_absorbed_by_an_opaque_piece_percent": 41, "daylight_through_a_10_nm_film_percent": 23, "width_of_hyperbolic_range_eV": 0.0, "absorption_of_a_small_sphere_in_water_um2_per_um3": {"400 to 700 nm": 16, "700 to 1350 nm": 4.5}, "mean_interband_ε2_from_800_to_2500_nm": 38}, "ground_state": {"method": "r²SCAN", "program": "our DFT code", "energy_above_hull_meV_per_atom": 99, "magnetic_order_without_4f_moments": "ferromagnetic"}, "notes_on_the_results": {"notes": ["The free electrons' plasma energy is 3.35 eV (3.9 along a, 3.4 along b and 2.7 along c). The plasmon is given for light polarised along a, where the crystal conducts best. With the transitions between bands, the lowest plasmon lies at 13.04 eV, where that polarisation's ε₁ rises through zero and ε₂, with the free electrons' part, is 0.60.", "For light polarised along a, the ε₂ of the transitions between bands is already over 1 at 0.3 eV, the lowest energy that is looked at, so no onset is given. A clear window, in which it stays under 1 just above the plasmon, is looked for only where the plasmon lies under 5 eV.", "At 633 nm, depending on the polarisation, it reflects 62% along a, 56% along b and 55% along c, a contrast of 7 points.", "The absorption of a small sphere of it in water has no strong, clear peak between 0.5 and 5 eV, but rises to 79 μm² per μm³ by 5 eV. The sphere's plasmon needs ε₁ near −3.5 and a small ε₂.", "From 0.43 eV to 1.86 eV, ε₁ is negative for one polarisation and positive for another. But to count as hyperbolic it has to be larger in size than ε₂ in both, and no such range is 0.05 eV wide. Within that stretch it comes nearest at 0.59 eV, where ε is −23 + 55i along a, −10 + 50i along b and 15 + 37i along c.", "The remaining notes are on the crystal's structure and ground state.", "Its cell's c ends 8% longer than in the measured structure from which it began, which is beyond the usual error."]}, "run_times": {"this_property": ["Our DFT code, r²SCAN single point with independent-particle optics (5 atoms, 864 k-points, 51 empty bands, spin-polarised): 16 min on 4 vCPUs (AMD EPYC)."]}}